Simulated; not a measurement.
{"formula": "CuCrO2", "space_group": "R-3m", "property": "electronic permittivity and Born charges", "method": {"name": "HSE06 perturbation theory, with the ions held, on the structure from r²SCAN+U (U = 1 eV on Cr), in its magnetic order and averaged over that order's domains", "program": "dft", "known_error": "In our tests of HSE06 on 15 magnetic insulators, beside four in which it gave no value or didn't finish, the electronic permittivity was typically 6% from the measured one, and no crystal's mean error was much over 10%, except in two compounds of Eu, whose values were 20 and 51% too high."}, "notes": ["The indices and the reflectance, at normal incidence, hold well below the gap and above the vibrations, and the polarisability is by Clausius and Mossotti's relation. A single permittivity is a mean over directions, and the single index and the reflectance follow from the mean electronic permittivity. The principal indices are listed lowest first, and the birefringence is their spread.", "Tensors have x along a and y in the plane of a and b, and a Born tensor is that of the atom at its site's listed position, with a row for each direction of the field.", "The structure's stability wasn't tested in HSE06.", "The remaining notes are on the crystal's structure and ground state.", "In our tests on oxides, the gap in r²SCAN with a U missed measured ones by 0.5 eV on average, and was about as often too wide as too narrow.", "r²SCAN+U can choose the wrong magnetic order, or give one to a crystal that really has none."], "caution": "Some of these results are doubtful; see the notes after them.", "values": {"electronic_permittivity": 5.64, "refractive_index": 2.37, "principal_refractive_indices": [2.192, 2.461, 2.461], "birefringence": 0.269, "reflectance_below_the_gap": 0.166, "electronic_polarisability_Å3_per_formula_unit": 6.32, "electronic_permittivity_tensor": [[6.06, 0, 0], [0, 6.06, 0], [0, 0, 4.8]], "born_charges_e": [{"site": "Cu", "mean": 0.9, "tensor": [[0.59, 0, 0], [0, 0.59, 0], [0, 0, 1.52]]}, {"site": "Cr", "mean": 3.12, "tensor": [[3.64, 0, 0], [0, 3.64, 0], [0, 0, 2.09]]}, {"site": "O", "mean": -2.01, "tensor": [[-2.12, 0, 0], [0, -2.12, 0], [0, 0, -1.8]]}]}, "structure": {"cell": {"a": 2.972, "c": 17.095}, "sites": [["Cu", "3a", 0, 0, 0], ["Cr", "3b", 0, 0, 0.5], ["O", "6c", 0, 0, 0.1074]], "relaxed_in": "r²SCAN+U (U = 1 eV on Cr)", "starting_structure": "a measured one from the Crystallography Open Database"}, "ground_state": {"method": "r²SCAN+U", "program": "dft", "energy_above_hull_meV_per_atom": 0, "magnetic_order": "antiferromagnetic"}, "notes_on_the_results": {"notes": ["The field's k-mesh was a little too coarse. So HSE06's response is corrected by half of the change that PBEsol+U shows from that mesh to a converged one, since HSE06's electronic permittivity changed by about that share in our tests. Uncorrected, the mean electronic permittivity is 5.54.", "The remaining notes are on the crystal's structure and ground state.", "In its magnetic order, a distortion strains the crystal by up to 0.7%, which is averaged out in the structure that is given."]}, "run_times": {"this_property": ["HSE06 single point (8 atoms, 50 k-points, spin-polarised): 10 s on 16 vCPUs (AMD EPYC).", "HSE06 DFPT permittivity and Born charges with their ground state (8 atoms, 50 k-points, spin-polarised): 7.4 min on 16 vCPUs (AMD EPYC).", "PBEsol+U single point, 2 runs (8 atoms, spin-polarised): 3 s (100 k-points) and 13 s (420 k-points) on 4 vCPUs (AMD EPYC).", "PBEsol+U single point with band energies (8 atoms, 420 k-points, bands at 210 k-points, spin-polarised): 8 s on 16 vCPUs (AMD EPYC).", "PBEsol+U single point with band energies, 2 runs (8 atoms, 420 k-points, spin-polarised): 10 s (bands at 11 k-points) and 14 s (bands at 42 k-points) on 4 vCPUs (AMD EPYC).", "PBEsol+U DFPT permittivity and Born charges with their ground state (8 atoms, 50 k-points, spin-polarised): 56 s on 4 vCPUs (AMD EPYC).", "PBEsol+U DFPT permittivity and Born charges with their ground state (8 atoms, 168 k-points, 448-point k-mesh for the field's response in a reduced basis, spin-polarised): 2.6 min on 16 vCPUs (AMD EPYC).", "Together these used 2.8 vCPU-hours."]}}